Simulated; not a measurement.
{"material": "amorphous Ta₅₆Ti₃₇Nb₇ oxide", "family": "amorphous high-κ oxides", "design": {"base": "Ta", "second": "Nb", "second_percent": 7, "third": "Ti", "third_percent": 37, "fourth": null, "fourth_percent": 0, "nitrogen": 0}, "nominal_atomic_percent": {"Nb": 2.11, "O": 69.83, "Ta": 16.89, "Ti": 11.16}, "method": "One cell of this glass, which learned potentials quenched from the melt and DFT then relaxed. One cell's values scatter about the glass's. Springs kept the hot anions from pairing. So fast a quench leaves more disorder than a real glass has, and the composition may really crystallise or unmix. VASP then calculated the cells in r²SCAN+rVV10 at one k-point, without spin. A cell counts as relaxed if no force is over 0.15 eV/Å. A learned potential proposes how the ions follow a strain or a field, and directions in which it slides are pinned. That can leave one cell's modulus a fifth too high. The moduli are Voigt's averages, an upper bound. Neighbours are counted within 1.32 times the cation's usual distance to its three nearest anions, and their means are over the cations. The mean bond length averages each kind of bond's median. The formation energy is from the elements' crystals and molecules, whose runs had their own cutoff and k-meshes, with no correction. The electrons' responses are plain r²SCAN's. The spectrum is of independent electrons on a finer mesh, with the empty bands raised by HSE06's shift. Tauc's line is fitted where α is 30,000 to 200,000 per cm, and no gap is given where it ends well below the cells' lowest transitions. The index is at 633 nm, from ε∞ in a finite field, with that spectrum's dispersion.", "check_against_measurements": {"summary": "Against measurements on dense films and bulk glasses of oxides and oxynitrides, this method's mean error, and its root-mean-square error in a change, were: density 1% low and 5% (45 cases); Young's modulus 18% low and 21% (29 cases); index 1% high and 3% (34 cases); dielectric constant κ 3% low and 37% (76 cases); Tauc gap 13% low and 23% (31 cases, and 1 with no value). Over amorphous materials of all sorts, they were 1% high and 2% for 50 bond lengths, and 1% high and 13% for 53 coordination numbers. No formation energy or thermal conductivity was compared.", "properties": {"density": {"bar": "met", "least_change_taken_as_resolved": "12%"}, "Young's modulus": {"bar": "missed, with an error in a change of 21% (23% among films), against a bar of 11% and 64% for predicting no change", "least_change_taken_as_resolved": "26%"}, "refractive index": {"bar": "missed, with an error in a change of 4.1% among films, against a bar of 3.5% and 19% for predicting no change", "least_change_taken_as_resolved": "7%"}, "dielectric constant κ": {"bar": "missed, with an error in a change of 37% (45% among films), against a bar of 15% and 90% for predicting no change", "least_change_taken_as_resolved": "57%"}, "Tauc gap": {"bar": "missed, with an error in a change of 23%, against a bar of 9% and 39% for predicting no change", "least_change_taken_as_resolved": "26%"}, "mean bond length": {"bar": "missed, with an error in a change of 2.7% among films, against a bar of 2% and 22% for predicting no change", "least_change_taken_as_resolved": "4%"}, "mean coordination number": {"bar": "missed, with an error in a change of 13% (15% among films), against a bar of 10% and 69% for predicting no change", "least_change_taken_as_resolved": "17%"}}}, "atoms_in_the_cell": {"Nb": 2, "O": 67, "Ta": 16, "Ti": 11}, "density_g_per_cm3": 6.184, "youngs_modulus_gpa": 83.702, "mean_coordination": 5.517, "mean_bond_length_angstrom": 1.93, "formation_energy_ev_per_atom": -3.116, "static_dielectric_constant": 22.703, "refractive_index": 2.208, "tauc_gap_ev": 4.413, "bulk_modulus_gpa": 72.677, "shear_modulus_gpa": 31.995, "electronic_dielectric_constant": 4.646, "hse06_gap_between_levels_at_gamma_ev": 4.244, "failures": [], "structure_from_the_learned_potential": {"cubic_cell_side_angstrom": 10.811, "positions_angstrom": {"Nb": [[9.75, 5.405, 4.054], [3.556, 9.466, 2.567]], "O": [[8.986, 6.987, 4.828], [0.491, 9.322, 8.556], [7.442, 5.738, 9.641], [9.191, 7.207, 7.77], [10.297, 4.224, 2.567], [7.966, 2.651, 10.063], [5.641, 3.286, 10.286], [10.222, 9.373, 3.071], [2.011, 9.557, 3.67], [5.167, 2.893, 2.388], [5.162, 6.961, 10.732], [9.718, 1.148, 4.114], [5.497, 10.418, 9.52], [0.647, 3.505, 0.107], [7.104, 6.194, 6.564], [8.246, 4.074, 7.907], [6.952, 8.739, 4.923], [0.223, 8.781, 5.772], [6.887, 1.45, 4.747], [1.781, 6.893, 6.883], [8.017, 10.415, 9.704], [2.207, 7.078, 9.887], [9.977, 5.775, 10.371], [2.52, 2.413, 1.551], [5.467, 9.261, 1.505], [1.666, 5.934, 1.447], [2.869, 4.027, 3.463], [5.496, 10.71, 6.718], [6.514, 8.583, 7.47], [4.134, 6.494, 2.324], [2.667, 0.732, 7.497], [8.119, 7.927, 0.222], [3.232, 9.396, 8.888], [0.392, 5.255, 5.101], [5.48, 5.207, 4.455], [2.768, 2.137, 9.795], [2.13, 0.02, 10.469], [2.862, 8.564, 0.973], [0.66, 0.675, 1.915], [7.914, 9.694, 1.965], [10.764, 4.908, 7.868], [6.999, 7.171, 2.436], [6.399, 0.989, 0.849], [0.079, 8.781, 0.39], [8.7, 9.679, 6.867], [3.593, 4.728, 0.068], [4.758, 7.163, 6.265], [4.774, 2.138, 8.258], [7.069, 4.799, 1.304], [1.556, 3.111, 6.276], [9.876, 6.658, 2.213], [8.046, 2.458, 2.295], [3.277, 9.29, 6.051], [8.626, 4.055, 4.641], [3.862, 0.398, 2.447], [10.307, 1.174, 10.522], [1.925, 1.462, 3.967], [10.007, 1.0, 7.89], [2.42, 6.957, 4.29], [3.457, 4.991, 5.95], [4.791, 8.894, 3.926], [5.228, 4.707, 8.278], [6.195, 3.413, 6.475], [7.266, 1.396, 7.902], [2.536, 4.563, 8.386], [4.071, 1.892, 5.171], [0.723, 0.374, 5.743]], "Ta": [[8.056, 7.828, 6.274], [3.83, 3.658, 9.335], [3.356, 6.536, 0.568], [0.437, 0.086, 3.673], [1.251, 1.631, 0.354], [1.533, 5.022, 6.826], [9.154, 5.576, 8.651], [6.558, 2.947, 1.208], [6.885, 6.49, 0.456], [5.42, 5.333, 6.378], [9.539, 8.425, 1.566], [10.518, 10.159, 7.076], [1.767, 8.912, 9.948], [0.132, 5.037, 1.013], [6.706, 3.134, 8.557], [3.67, 5.574, 3.952]], "Ti": [[3.43, 2.266, 3.035], [3.554, 0.441, 8.968], [8.95, 1.202, 9.382], [6.6, 8.751, 3.006], [1.936, 8.16, 5.574], [8.335, 2.284, 4.035], [6.713, 10.278, 8.162], [5.058, 8.902, 5.929], [2.247, 1.581, 5.867], [6.669, 10.188, 0.389], [5.642, 1.687, 6.043]]}}, "structure_relaxed_by_dft": {"cubic_cell_side_angstrom": 10.791, "positions_angstrom": {"Nb": [[9.718, 5.383, 4.049], [3.553, 9.438, 2.556]], "O": [[8.944, 6.964, 4.816], [0.488, 9.338, 8.532], [7.41, 5.713, 9.614], [9.192, 7.227, 7.768], [10.285, 4.191, 2.578], [7.978, 2.655, 10.059], [5.643, 3.256, 10.263], [10.189, 9.357, 3.046], [1.999, 9.544, 3.648], [5.18, 2.889, 2.409], [5.146, 6.959, 10.685], [9.687, 1.133, 4.138], [5.491, 10.394, 9.497], [0.668, 3.493, 0.102], [7.103, 6.187, 6.584], [8.254, 4.064, 7.878], [6.944, 8.751, 4.913], [0.163, 8.781, 5.743], [6.857, 1.434, 4.762], [1.762, 6.911, 6.885], [8.006, 10.404, 9.686], [2.183, 7.04, 9.86], [9.932, 5.757, 10.376], [2.552, 2.405, 1.544], [5.45, 9.239, 1.51], [1.679, 5.909, 1.462], [2.865, 4.028, 3.461], [5.472, 10.686, 6.717], [6.482, 8.558, 7.449], [4.139, 6.512, 2.325], [2.648, 0.741, 7.5], [8.082, 7.933, 0.193], [3.23, 9.349, 8.854], [0.384, 5.255, 5.103], [5.477, 5.19, 4.44], [2.793, 2.105, 9.783], [2.16, 10.777, 10.473], [2.852, 8.534, 0.956], [0.658, 0.689, 1.911], [7.894, 9.68, 1.954], [10.754, 4.913, 7.872], [7.033, 7.169, 2.43], [6.375, 0.978, 0.844], [0.078, 8.752, 0.38], [8.638, 9.688, 6.887], [3.608, 4.71, 0.069], [4.745, 7.152, 6.2], [4.778, 2.148, 8.196], [7.06, 4.792, 1.303], [1.546, 3.114, 6.255], [9.865, 6.629, 2.214], [8.052, 2.432, 2.297], [3.244, 9.293, 6.016], [8.595, 4.035, 4.649], [3.866, 0.393, 2.471], [10.323, 1.145, 10.48], [1.928, 1.46, 3.958], [9.972, 1.035, 7.849], [2.393, 6.958, 4.271], [3.448, 5.007, 5.946], [4.775, 8.866, 3.922], [5.227, 4.709, 8.267], [6.204, 3.429, 6.457], [7.245, 1.399, 7.883], [2.528, 4.546, 8.373], [4.065, 1.903, 5.171], [0.73, 0.378, 5.732]], "Ta": [[8.048, 7.827, 6.271], [3.837, 3.644, 9.308], [3.348, 6.522, 0.559], [0.439, 0.083, 3.665], [1.285, 1.631, 0.348], [1.531, 5.024, 6.81], [9.137, 5.58, 8.64], [6.564, 2.931, 1.214], [6.863, 6.484, 0.449], [5.427, 5.317, 6.365], [9.51, 8.393, 1.559], [10.48, 10.164, 7.059], [1.75, 8.881, 9.931], [0.137, 5.017, 1.027], [6.714, 3.143, 8.545], [3.665, 5.58, 3.948]], "Ti": [[3.438, 2.267, 3.046], [3.56, 0.4, 8.951], [8.953, 1.204, 9.372], [6.601, 8.744, 3.01], [1.898, 8.153, 5.558], [8.307, 2.269, 4.051], [6.722, 10.25, 8.129], [5.026, 8.889, 5.908], [2.239, 1.578, 5.863], [6.65, 10.159, 0.375], [5.622, 1.695, 6.07]]}}, "run_times": ["melt and quench on the learned potential PET-MAD-S 1.6 (with VASP's single points, to correct its pressure), 6 runs (96 to 103 atoms): 3,369 to 5,015 s each on 4 vCPUs (Intel Xeon).", "r²SCAN+rVV10 relaxation in VASP, 6 runs (96 to 103 atoms): 399 to 3,078 s each on 16 vCPUs (AMD EPYC, Intel Xeon).", "r²SCAN response to a field in VASP, 4 runs (96 to 103 atoms): 2,016 to 3,392 s each on 16 vCPUs (AMD EPYC).", "r²SCAN+rVV10 force constants in VASP, 4 runs (96 to 103 atoms): 586 to 1,023 s each on 16 vCPUs (AMD EPYC, Intel Xeon).", "r²SCAN+rVV10 elastic constants in VASP, 6 runs (96 to 103 atoms): 997 to 1,736 s each on 16 vCPUs (AMD EPYC).", "HSE06 levels in VASP, 4 runs (96 to 103 atoms): 179 to 369 s each on 16 vCPUs (AMD EPYC, Intel Xeon).", "r²SCAN optical spectrum in VASP, 4 runs (96 to 103 atoms): 664 to 1,033 s each on 16 vCPUs (AMD EPYC, Intel Xeon).", "r²SCAN response to a field in VASP (again, by damped steps, as the Born charges had missed their sum rule) (103 atoms): 5,090 s on 16 vCPUs (AMD EPYC)."]}